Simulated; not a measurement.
{"formula": "FeBON", "space_group": "P4/nmm", "property": "band gap", "method": {"name": "HSE06, without phonons or spin–orbit coupling", "program": "dft", "known_error": "In our tests on 44 magnetic insulators of 3d metals, HSE06 missed the measured gap, mostly an edge of absorption, by 0.7 eV on average, and was usually too wide."}, "notes": ["HSE06 can hold up moments and open a false gap in a compound that is really a metal, as many with one d electron or a mixed valence are.", "The remaining notes are on the crystal's structure and ground state.", "A non-collinear magnetic order, of which none was calculated, may be lower.", "r²SCAN can give a metal moments that are too large, or that the real one lacks, and can choose the wrong order."], "structure": {"origin_choice": 2, "cell": {"a": 3.235, "c": 6.351}, "sites": [["Fe", "2a", 0.75, 0.25, 0], ["B", "2c", 0.25, 0.25, 0.4012], ["O", "2b", 0.75, 0.25, 0.5], ["N", "2c", 0.25, 0.25, 0.1709]], "relaxed_in": "r²SCAN", "starting_structure": "a calculated one from the Open Quantum Materials Database"}, "values": {"band_gap_eV": 0.31, "gap_type": "indirect", "valence_top_at": "A", "conduction_bottom_at": "Γ", "least_direct_gap_eV": 1.28, "least_direct_gap_at": "Γ"}, "ground_state": {"method": "r²SCAN", "program": "dft", "energy_above_hull_meV_per_atom": 812, "band_gap_eV": 0.0, "magnetic_order": "antiferromagnetic"}, "run_times": {"this_property": ["HSE06 single point with band energies (8 atoms, 216 k-points, bands at 5 k-points, spin-polarised): 28 s on 16 vCPUs (AMD EPYC).", "PBEsol+U single point, 2 runs (8 atoms, 75 k-points, spin-polarised): 7 to 8 s each on 4 vCPUs (AMD EPYC).", "PBEsol+U search for the lowest filling of the orbitals (8 atoms, 75 k-points, spin-polarised, light settings): 15 s on 4 vCPUs (AMD EPYC).", "HSE06 single point with band energies (8 atoms, 216 k-points, bands at 5 k-points, spin-polarised): 93 s on 16 vCPUs (AMD EPYC).", "Together these used 34 vCPU-minutes."]}}